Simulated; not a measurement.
{"formula": "Fe2SbBr8", "space_group": "C2/m", "property": "effective masses", "method": {"name": "r²SCAN+U+rVV10 without spin–orbit coupling or phonons, as the bare bands' conductivity masses, averaged over each edge's carriers at 300 K", "program": "The DFT code and BoltzTraP2 26.3.1"}, "notes": ["A carrier's mass is the harmonic mean over directions.", "The distance to the next band is the least at one k-point, among the states within 0.1 eV of the edge.", "The moments are held in their order, which a real crystal may have lost at 300 K. Another order, even of nearly the same energy, can halve or double a heavy mass.", "These masses can depend strongly on the U, and with the same U two codes differed by a quarter in one of our tests. Real carriers in such a crystal may hop as small polarons, which are left out.", "The remaining notes are on the crystal's structure and ground state.", "In our tests on five chlorides and bromides, the gap in r²SCAN with a U was up to 1.5 eV too narrow.", "r²SCAN+U+rVV10 can choose the wrong magnetic order, or give one to a crystal that really has none."], "caution": "Some of these results are doubtful; see the notes after them.", "values": {"electron_mass_mₑ": 5.6, "electron_masses_by_direction_mₑ": {"along a": 3.8, "along b": 4.2, "normal to the ab plane": 28}, "electron_density_of_states_mass_mₑ": 4.8, "effective_density_of_conduction_states_at_300_K_per_cm3": 2.6e+20, "distance_to_the_next_conduction_band_of_its_spin_eV": 1.74, "hole_mass_mₑ": 1.4, "hole_masses_by_direction_mₑ": {"at 22° from c": 0.62, "along [101]": 2.8, "along b": 6.6}, "hole_density_of_states_mass_mₑ": 2.0, "effective_density_of_valence_states_at_300_K_per_cm3": 7.3e+19, "distance_to_the_next_valence_band_of_its_spin_eV": 0.3}, "structure": {"cell": {"a": 13.729, "b": 7.741, "c": 6.503, "beta": 91.9}, "sites": [["Fe", "4i", 0.1813, 0, 0.5966], ["Sb", "2a", 0, 0, 0], ["Br", "4i", 0.1774, 0, 0.221], ["Br", "4i", 0.3435, 0, 0.7124], ["Br", "8j", 0.083, 0.2355, 0.7426]], "relaxed_in": "r²SCAN+U+rVV10 (U = 2.5 eV on Fe)", "starting_structure": "a calculated one from the Alexandria database"}, "ground_state": {"method": "r²SCAN+U+rVV10", "program": "dft", "energy_above_hull_meV_per_atom": 94, "magnetic_order": "antiferromagnetic"}, "notes_on_the_results": {"notes": ["The real crystal may be a metal, without these band edges.", "The magnetic cell is twice as large as the crystal's primitive cell. That folds the bands, so the next band can be the same one, brought from another wavevector.", "The remaining notes are on the crystal's structure and ground state.", "The crystal's relaxation moved far from the starting structure."], "on_the_method": {"known_error": "We have no test on magnets or on bands as narrow as its electrons', whose masses depend strongly on the functional and the U, and whose real carriers often hop as small polarons."}}, "run_times": {"this_property": ["r²SCAN+U+rVV10 single point with band energies, 6 runs (22 atoms, 72 k-points, spin-polarised): from 16 s (bands at 32 k-points) to 2.2 min (bands at 320 k-points) on 16 vCPUs, summing to 7.4 min.", "BoltzTraP2, band interpolation and Boltzmann transport (22 atoms, 10 bands, 524 irreducible k-points): 13 s on 4 vCPUs (AMD EPYC).", "Together these used 2.0 vCPU-hours."]}}